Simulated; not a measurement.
{"formula": "C4H6CuN6Na2O4", "space_group": "P2/c", "property": "effective masses", "method": {"name": "r²SCAN+rVV10 without spin–orbit coupling or phonons, as the bare bands' conductivity masses, averaged over each edge's carriers at 300 K", "program": "The DFT code and BoltzTraP2 26.3.1", "known_error": "We have no test on magnets or on bands as narrow as its electrons' and holes', whose masses depend strongly on the functional, and whose real carriers often hop as small polarons."}, "notes": ["A carrier's mass is the harmonic mean over directions.", "The distance to the next band is the least at one k-point, among the states within 0.1 eV of the edge.", "The moments are held in their order, which a real crystal may have lost at 300 K. Another order, even of nearly the same energy, can halve or double a heavy mass.", "Values are capped at 50 mₑ. A heavier mass is only rough, and the interpolation's noise can make it far too light.", "Coordinates of k are in the reciprocal axes of the conventional cell.", "The remaining notes are on the crystal's structure and ground state.", "r²SCAN makes azides too stable beside N₂. So an azide can seem stable though the real one would release energy by giving off N₂.", "r²SCAN binds monovalent Cu in oxides too weakly against divalent Cu and the metal, by about 0.1 eV for each Cu atom in our test against measurement. So it makes Cu₂O unstable against CuO and Cu, though the real one is stable.", "Without a U, the gap in r²SCAN+rVV10 of a compound with moments on an open d shell can be several times too narrow.", "r²SCAN+rVV10 can choose the wrong magnetic order, or give one to a crystal that really has none."], "caution": "Some of these results are doubtful; see the notes after them.", "values": {"electron_mass_mₑ": "over 50", "electron_masses_by_direction_mₑ": {"along b": "over 50", "at 2° from c": "over 50", "at 2° from the normal to the bc plane": "over 50"}, "electron_density_of_states_mass_mₑ": 23, "effective_density_of_conduction_states_at_300_K_per_cm3": 2.8e+21, "conduction_bottom_at": "zone-boundary point k = (0, 0.5, 0.5)", "distance_to_the_next_conduction_band_of_its_spin_eV": 2.93, "hole_mass_mₑ": "over 50", "hole_masses_by_direction_mₑ": {"along b": "over 50", "at 14° from c": "over 50", "at 14° from the normal to the bc plane": "over 50"}, "hole_density_of_states_mass_mₑ": 22, "effective_density_of_valence_states_at_300_K_per_cm3": 2.6e+21, "valence_top_at": "zone-boundary point k = (0, 0, 0.5)", "distance_to_the_next_valence_band_of_its_spin_eV": 0.28}, "structure": {"cell": {"a": 6.624, "b": 7.781, "c": 11.137, "beta": 121.68}, "sites": [["Na", "4g", 0.2238, 0.1522, 0.1077], ["Cu", "2e", 0, 0.8813, 0.25], ["C", "4g", 0.3034, 0.1349, 0.4163], ["C", "4g", 0.4018, 0.2797, 0.5209], ["O", "4g", 0.1205, 0.0568, 0.4019], ["O", "4g", 0.3954, 0.0936, 0.3473], ["N", "4g", 0.0096, 0.2827, 0.6227], ["N", "4g", 0.1011, 0.4212, 0.6582], ["N", "4g", 0.1891, 0.4452, 0.1871], ["H", "4g", 0.2763, 0.3865, 0.4794], ["H", "4g", 0.4207, 0.2399, 0.6202], ["H", "4g", 0.4286, 0.323, 0.9615]], "relaxed_in": "r²SCAN+rVV10", "starting_structure": "a measured one from the Crystallography Open Database"}, "ground_state": {"method": "r²SCAN+rVV10", "program": "dft", "energy_above_hull_meV_per_atom": 264, "magnetic_order": "antiferromagnetic"}, "notes_on_the_results": {"notes": ["The conduction band comes within 0.02 eV of its bottom at the zone-boundary point k = (0.5, 0.5, −0.5) too.", "Electrons, whose edge lies at the zone-boundary point k = (0, 0.5, 0.5): 180 mₑ along b, 610 at 2° from c and 1200 at 2° from the normal to the bc plane, with a harmonic mean of 370. Their band comes within 0.02 eV of that edge at the zone-boundary point k = (0.5, 0.5, −0.5), where the gap counts as direct. Their density-of-states mass, with all bands and valleys, is 23.3 mₑ. At the edge's own wavevector, the next band of its spin lies 3.07 eV higher. Among the states within 0.1 eV of the edge, that vertical distance falls to about 2.93 eV.", "The valence band comes within 0.02 eV of its top at the zone-boundary point k = (0.5, 0.5, −0.5) too.", "Holes, whose edge lies at the zone-boundary point k = (0, 0, 0.5): 100 mₑ along b, 140 at 14° from c and 270 at 14° from the normal to the bc plane, with a harmonic mean of 150. Their band comes within 0.02 eV of that edge at the zone-boundary point k = (0.5, 0.5, −0.5), where the gap counts as direct. Their density-of-states mass, with all bands and valleys, is 22.1 mₑ. At the edge's own wavevector, the next band of its spin lies 0.46 eV lower. Among the states within 0.1 eV of the edge, that vertical distance falls to about 0.28 eV.", "HSE06 puts the conduction bottom at zone-boundary point k = (0.5, 0.5, 0), so the electrons' masses may differ from these.", "HSE06 puts the valence top at zone-boundary point k = (0.5, 0.5, 0), so the holes' masses may differ from these.", "The gap of these bands, 1.38 eV, is well under HSE06's, 3.06, but HSE06 can overstate the gaps of such compounds, so either may be the nearer."]}, "run_times": {"this_property": ["r²SCAN+rVV10 single point with band energies, 5 runs (46 atoms, 80 k-points, spin-polarised): from 46 s (bands at 1 k-point) to 3.6 min (bands at 320 k-points) on 16 vCPUs (AMD EPYC), summing to 12 min.", "BoltzTraP2, band interpolation and Boltzmann transport (46 atoms, 8 bands, 40 irreducible k-points): 4 s on 4 vCPUs (Intel Xeon).", "Together these used 3.1 vCPU-hours."]}}